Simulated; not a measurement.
{"step": "TiNF* → TiN* + F*", "face": "TiN(100)", "about": "Part of a network of reactions for the thermal atomic layer deposition of TiN on itself. The slab was cut from the crystal at rev-vdW-DF2's lattice (a = 4.230 Å), and is 6.4 Å thick, with its lowest 50% of atoms held and N and Ti outermost. In rev-vdW-DF2 it had the lowest surface energy of 6 endings with the film's own formula, of 6 low-index faces that aren't polar, each in its smallest cell. In rev-vdW-DF2's tests of this slab with Cl, CO and an adatom, a finer k-mesh than the energies' moved an energy of adsorption by up to 0.03 eV (1.4%), a wider cell (where the site was the same) by 0.010 eV (0.5%), and more held layers by 0.12 eV (6.2%), where the percentages are of those energies' mean size. Its low work function can bring the program's warning of density in the vacuum, but 7.5 Å more vacuum moved the energies of NH₃, NH₂ and Br by under 0.001 eV (0.1% of their binding). Vibrations are taken on a rigid slab, so by the reduced mass the stretch of a bond to one of its N, other than H's, can be a quarter or more too low.", "method": "Plane-wave PAW DFT in our DFT code. rev-vdW-DF2 made the structures and vibrations, from starts that learned potentials proposed, and r²SCAN+rVV10, optB88-vdW and RPBE are single points on those structures. optB88-vdW is close kin to rev-vdW-DF2, so their agreement shows little, and RPBE has no dispersion, so it binds large fragments too weakly. A star marks what is adsorbed. Each fragment is alone in its cell on a clean face, where a film that grows is crowded and rough. Energies are electronic, with no zero-point energy unless they say so. The slab is Ti48N48, with its lowest 48 atoms held, in a cell of 1.07 nm² by 22.5 Å, with a dipole correction. Its k-mesh is 2×2 shifted for structures and 3×3 for energies, which are extrapolated from a Gaussian smearing of 0.2 eV. Each energy had a search for lower electronic states. rev-vdW-DF2's also tested for a magnet, and the other methods have spin only where it found one. Wavenumbers are with the slab held still, so by the reduced mass the stretch of a bond to one of its atoms is too low, by up to about half where that atom is much the lighter. Reactants and products are each at their lowest found, and apart, from runs that aren't among those timed here. Atoms count as bonded within 1.22 times the sum of their covalent radii plus 0.1 Å, and hollows of different stacking aren't told apart.", "search": "The learned potential PET-MAD began 18 scans and 40 guesses with the bonds half made, and refined the lowest, which it also tried at 24 other places. Another learned potential climbed from 32 copies of the lowest tops. DFT tried 3 of the lowest paths, and a lower one may exist. Moves between sites and conformers are taken to be faster than the step. One calculator jumped between all these structures, which is the likely cause of any warning on its trajectory's energy.", "known_errors": ["Against 15 barriers of small molecules on Ru, Rh, Ir and NiAl, derived from measurements (three are those of functionals that match molecular beams, one of them RPBE), the mean absolute error was 0.41 eV (46% of the mean size) in rev-vdW-DF2, 0.50 (55%) in r²SCAN+rVV10, 0.35 (39%) in optB88-vdW and 0.16 (18%) in RPBE. On average rev-vdW-DF2 put the 7 from the gas 0.56 eV (77%) too low, the 5 splittings on the surface 0.29 eV (31%) too low and the 3 recombinations 0.28 eV (22%) too high. In rev-vdW-DF2, 29 differences between them of over 0.2 eV (0.87 on average) were 58% off, and 86% had the right sign. So rev-vdW-DF2 missed our pass mark (0.2 eV and 25%, with differences under 50% off and 85% right in sign). RPBE met it. Trends between faces are barely tested. No measured case had a halogen, a precursor or a large ligand, or was on Mo or a silicide.", "In all 26 whole reactions that were checked against tabulated enthalpies (of metal halides, carbonyls and RuO₄), all four methods put the way from the gaseous precursor to the film too far uphill, by a mean 1.6 to 1.9 eV a molecule (47% to 57% of the mean size). Their spread doesn't show this error, and how it's shared among the steps is unknown.", "A random 162 steps were searched again on PET-MAD alone, about three times as hard and from another seed. In rev-vdW-DF2 its top was over 0.1 eV lower (about 14% of a typical barrier) in 24, and that much higher in 11. Only 10 of the lower ones were converged saddles that lead to the products, and those were at most 0.5 eV lower.", "As a test of the program alone, VASP made r²SCAN+rVV10 single points on the same structures for 1099 steps of smaller fragments without spin. Its barriers differed from our DFT code's by a mean 0.004 eV (0.6% of their mean size), and by at most 0.03."], "outcome": "The top is a saddle that was converged on DFT's forces, with a negative curvature along its mode. DFT relaxations from its two sides gave the structures before and after it. Those could stop at 0.05 eV/Å, so either may be a shelf and no true minimum.", "top_above_the_reactants_eV": {"rev-vdW-DF2": 1.72, "r²SCAN+rVV10": 1.86, "optB88-vdW": 1.72, "RPBE": 1.72, "range": "0.14 eV, 8% of their mean size (0.14 eV without RPBE)"}, "reaction_energy_eV": {"rev-vdW-DF2": 0.97, "r²SCAN+rVV10": 1.05, "optB88-vdW": 0.97, "RPBE": 0.88, "range": "0.17 eV, 18% of their mean size (0.08 eV without RPBE)", "signs": "agree"}, "rates": {"about": "By transition-state theory, at kT/h over the highest in free energy of the top and the two sides, with no tunnelling, diffusion or count of equivalent paths. Where two fragments meet, a constant is per site, and is to be multiplied by both coverages. The adsorbate's atoms vibrate harmonically on a rigid slab, with imaginary modes and those under 50 cm⁻¹ raised to that, which understates the entropy of what is loosely bound.", "°C": [200, 300, 400], "forward": {"rev-vdW-DF2_zero_point_change_to_the_top_eV": -0.01, "rev-vdW-DF2_prefactor_over_the_top_at_300_°C_per_s": "2.9e+12", "log10_rate_constant_per_s": {"rev-vdW-DF2": [-5.7, -2.5, -0.3], "r²SCAN+rVV10": [-7.2, -3.7, -1.3], "optB88-vdW": [-5.8, -2.6, -0.3], "RPBE": [-5.7, -2.5, -0.3], "range": [1.5, 1.2, 1.0], "range_without_RPBE": [1.5, 1.2, 1.0]}}, "backward": {"rev-vdW-DF2_zero_point_change_to_the_top_eV": -0.02, "rev-vdW-DF2_prefactor_over_the_top_at_300_°C_per_s": "3.1e+12", "log10_rate_constant_per_s": {"rev-vdW-DF2": [4.6, 6.0, 7.0], "r²SCAN+rVV10": [4.1, 5.6, 6.6], "optB88-vdW": [4.6, 6.0, 7.0], "RPBE": [3.7, 5.2, 6.3], "range": [0.9, 0.8, 0.7], "range_without_RPBE": [0.5, 0.4, 0.4]}}}, "in_rev-vdW-DF2": {"apart": {"TiNF*": "Ti to 1 N and 4 Ti; F to 1 Ti; N to 1 Ti", "TiN*": "Ti to 1 N and 4 Ti; N to 1 Ti", "F*": "F to 1 Ti"}, "along_the_path": {"before": {"eV_against_the_top_on_the_structures_mesh": -1.73, "parting_Ti1–F2_Å": 1.99, "bonded": "Ti to 1 N and 4 Ti; F to 1 Ti; N to 1 Ti"}, "top": {"eV_against_the_top_on_the_structures_mesh": 0.0, "parting_Ti1–F2_Å": 3.4, "bonded": "Ti to 1 N and 4 Ti; F to 2 Ti; N to 1 Ti"}, "after": {"eV_against_the_top_on_the_structures_mesh": -0.72, "parting_Ti1–F2_Å": 4.81, "bonded": "Ti to 1 N and 4 Ti; F to 1 Ti; N to 1 Ti"}}, "at_the_top": {"bonds_to_the_slab_Å": {"Ti1–N(s)": [1.91], "Ti1–Ti(s)": [2.75, 2.93, 3.05, 3.1], "F2–Ti(s)": [2.22, 2.28], "N3–Ti(s)": [1.88]}, "own_bonds_Å": {"Ti1–N3": 1.74}, "bader_charge_e": -0.84, "bader_charges_e": {"Ti1": 1.16, "F2": -0.79, "N3": -1.21}, "work_function_eV": {"clean": 3.17, "with_it": 3.82}, "d_band_centre_of_the_bonded_atoms_when_clean_eV": 0.79, "largest_move_of_a_slab_atom_Å": 0.36, "wavenumbers_cm-1": "147i 90 186 190 235 302 321 572 802", "structure_Å": "Ti1 0.00 0.00 1.95; F2 3.00 1.58 1.74; N3 -1.68 -0.46 2.04; Ti(s) -0.37 2.05 -0.11; Ti(s) 2.28 0.36 -0.05; Ti(s) -2.06 -0.55 0.21; Ti(s) 0.52 -2.28 -0.09; N(s) 0.10 -0.10 0.04; Ti(s) 3.76 2.73 -0.01"}}, "run_times": ["a search for a fragment's poses with the learned potential PET-MAD (99 atoms): 422 s on 16 vCPUs (AMD EPYC).", "a search for a step's saddles with the learned potential PET-MAD (99 atoms): 534 s on 16 vCPUs (AMD EPYC).", "rev-vdW-DF2 search for a saddle and its ends in our DFT code, with the learned potential PET-MAD choosing the steps, 2 runs (99 atoms): 732 to 1,036 s each on 16 vCPUs (AMD EPYC, Intel Xeon).", "rev-vdW-DF2 relaxation of a slab in our DFT code (96 atoms): 72 s on 16 vCPUs (Intel Xeon).", "rev-vdW-DF2 single point on a slab in our DFT code, with a search for lower electronic states, 3 runs (96 to 99 atoms): 50 to 661 s each on 16 vCPUs (AMD EPYC, Intel Xeon).", "r²SCAN+rVV10 single point on a slab in our DFT code, with a search for lower electronic states, 2 runs (96 to 99 atoms): 131 to 144 s each on 16 vCPUs (AMD EPYC).", "optB88-vdW single point on a slab in our DFT code, with a search for lower electronic states, 2 runs (96 to 99 atoms): 53 to 105 s each on 16 vCPUs (AMD EPYC, Intel Xeon).", "RPBE single point on a slab in our DFT code, with a search for lower electronic states, 2 runs (96 to 99 atoms): 46 to 47 s each on 16 vCPUs (AMD EPYC, Intel Xeon).", "searches for saddles and their ends with a learned potential, and not DFT (99 atoms): 20 s on one shared H100.", "rev-vdW-DF2 force constants of an adsorbate by finite differences in our DFT code (99 atoms): 175 s on 16 vCPUs (AMD EPYC)."]}